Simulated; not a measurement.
{"formula": "CoPtIrO6", "space_group": "P-31c", "property": "plasma frequency and Fermi velocity", "method": {"name": "r²SCAN+U (U = 2.3 eV on Co)", "program": "The DFT code and BoltzTraP2 26.3.1", "known_error": "In our tests on 28 metals, its plasma frequencies missed the measured ones by 13% in the median and were mostly too high, most of all in the magnets Fe and FeSn, at 1.7 and 2.6 times the measured."}, "notes": ["BoltzTraP2 interpolated the bands from 357 irreducible k-points. The sums over the Fermi surface are at 300 K, without spin–orbit coupling. The plasma frequency is Drude's, unscreened. All electrons are taken to have one mean free path λ, which isn't calculated. Correlations that make electrons heavier are left out.", "These figures depend on the U, and this method can leave a real Mott insulator metallic.", "These are the figures of the magnetic order that is given, and can change much with that order.", "The remaining notes are on the crystal's structure and ground state.", "The magnetic orders were compared without spin–orbit coupling, which is strong on Ir, and can change which is lowest.", "r²SCAN+U can choose the wrong magnetic order, or give one to a crystal that really has none."], "caution": "Some of these results are doubtful; see the notes after them.", "values": {"plasma_frequency_eV": 0.68, "rms_fermi_velocity_1e5_m_per_s": 1.3, "resistivity_times_mean_free_path_1e-16_ohm_m2": 146, "lowest_plasma_frequency_eV": 0.54, "highest_plasma_frequency_eV": 0.75, "resistivity_times_mean_free_path_along_best_axis_1e-16_ohm_m2": 126, "resistivity_times_mean_free_path_along_worst_axis_1e-16_ohm_m2": 213, "spin_polarisation_of_current_percent": 98}, "structure": {"cell": {"a": 5.111, "c": 8.663}, "sites": [["Co", "2b", 0, 0, 0], ["Pt", "2c", "1/3", "2/3", 0.25], ["Ir", "2d", "2/3", "1/3", 0.25], ["O", "12i", 0.008, 0.3535, 0.6286]], "relaxed_in": "r²SCAN+U (U = 2.3 eV on Co)", "starting_structure": "a calculated one from the Alexandria database"}, "ground_state": {"method": "r²SCAN+U", "program": "dft", "energy_above_hull_meV_per_atom": 97, "magnetic_order": "ferrimagnetic"}, "notes_on_the_results": {"notes": ["The plasma frequency is 0.75 eV in the ab plane and 0.54 along c, with a root mean square of 0.68.", "The resistivity times λ is 126 × 10⁻¹⁶ Ω m² in the ab plane and 213 along c, with a harmonic mean of 146.", "The mean plasma frequency is 0.68 eV for the spin of the positive moments and 0.06 eV for the spin of the negative moments, which add in squares. In these sums the two spins have 0.11 and 0.01 states per eV and atom, with root-mean-square velocities of 1.32 and 0.56 × 10⁵ m/s. With one relaxation time, the current's spin polarisation is 98%, in favour of the spin of the positive moments.", "In this method it has few carriers, whose number rests on a slight overlap of the bands, so these figures are only rough.", "The remaining notes are on the crystal's structure and ground state.", "The Co and Ir ions lie on a symmetry axis and, by a rough count from the net moment, may have their d level partly filled, and no run started from a Jahn–Teller distortion that alternates from ion to ion. So r²SCAN+U could have missed a gap that needs such a distortion, or an order of the orbitals or charges.", "The crystal comes out as a metal with its U, which suits insulators: a U favours moments, and an order of charges or orbitals that would open a gap can be missed.", "Spin–orbit coupling takes the ground state's density of states at the Fermi level from 0.15 to 0.21 per eV per atom."]}, "run_times": {"this_property": ["r²SCAN+U single point with band energies, 5 runs (18 atoms, 600 k-points, spin-polarised): from 20 s (bands at 62 k-points) to 55 s (bands at 320 k-points) on 16 vCPUs (AMD EPYC), summing to 3.1 min.", "BoltzTraP2, band interpolation and Boltzmann transport, 3 runs (18 atoms, 10 bands): from 3 s (62 irreducible k-points) to 4 s (357 irreducible k-points) on 4 vCPUs (AMD EPYC), summing to 11 s.", "Together these used 51 vCPU-minutes."]}}